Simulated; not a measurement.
{"formula": "Hg3SiS2F6", "space_group": "P-3m1", "property": "refractive index and optical absorption", "method": {"name": "r²SCAN+rVV10 by independent particles, moved to HSE06's gap, without excitons, local fields, phonons or spin–orbit coupling", "program": "dft", "known_error": "In our tests on 54 crystals with direct gaps over 1.2 eV, it missed the refractive index measured below the gap by 3% on average, while Abbe numbers were about a quarter too high, and absorption near the edge was often only half the measured."}, "notes": ["Local fields would lower the index and the absorption most for light polarised perpendicular to its layers. In our tests on four layered semiconductors, that index less the one within the layers was 0.2 to 0.6 too high, so a large birefringence may be half the real one, and a small one many times too small or of the wrong sign. If p, d or f levels of Hg form a band edge, spin–orbit coupling mixes them, which can brighten a weak or forbidden transition, though not one that parity forbids, and can shrink the spread between polarisations.", "The remaining notes are on the crystal's structure and ground state.", "The gap of a halide in r²SCAN+rVV10 is typically 25 to 35% too narrow, by our tests."], "caution": "The crystal's structure or ground state is in some doubt; see the notes after the results.", "structure": {"cell": {"a": 7.291, "c": 4.421}, "sites": [["Hg", "3e", 0.5, 0, 0], ["Si", "1b", 0, 0, 0.5], ["S", "2d", "1/3", "2/3", 0.241], ["F", "6i", 0.1104, 0.8896, 0.282]], "relaxed_in": "r²SCAN+rVV10", "starting_structure": "a calculated one from the Materials Project"}, "values": {"refractive_index_at_long_wavelengths": 1.95, "electronic_permittivity": 3.82, "refractive_index_at_589_nm": 2.01, "refractive_index_at_589_nm_by_polarisation": {"across c": 2.07, "along c": 1.89}, "birefringence_at_long_wavelengths": 0.161, "birefringence_at_589_nm": 0.179, "abbe_number": 25, "onset_of_direct_absorption_at_1_per_μm_eV": 4.89, "onset_above_band_gap_eV": 0.5, "onset_of_direct_absorption_at_10_per_μm_eV": 5.28, "direct_absorption_at_589_nm_per_μm": 0, "efficiency_of_an_ideal_solar_cell_0.5_μm_thick_by_direct_absorption_percent": 0.0}, "ground_state": {"method": "r²SCAN+rVV10", "program": "dft", "energy_above_hull_meV_per_atom": 53, "magnetic_order": "none"}, "notes_on_the_results": {"notes": ["Every transition is moved up by 1.14 eV, which makes the least direct gap 4.80 eV, as in HSE06. The band gap in HSE06 is 4.39 eV, and without phonons nothing is absorbed between the two.", "The transition across r²SCAN+rVV10's least direct gap, at Γ, is forbidden or nearly so: its Kane energy 2|p|²/m is under 0.01 eV. The first transition at that point whose mean Kane energy is 1 eV or more lies 0.45 eV higher.", "Some polarisation reaches 1 per μm at 4.88 eV, and at 4.97 eV all of them do, a spread of 0.09 eV. By axis, it is first reached at 4.88 eV across c and 4.97 eV along c.", "Up to 12 eV, the mean ε₂, smoothed, has peaks of 9.3 at 6.2 eV, 3.7 at 8.6 eV and 2.2 at 10.3 eV.", "The onsets share the error of HSE06's gap. In our tests on crystals other than halides to which it gave 4 to 6 eV, HSE06 missed 14 measured band gaps by 0.4 eV on average, nearly always too narrow, and 28 edges of absorption by as much, either way.", "The remaining notes are on the crystal's structure and ground state.", "The crystal lies 53 meV per atom above another structure of this formula, one from Alexandria in space group C2/m."]}, "run_times": {"this_property": ["HSE06 single point with band energies (12 atoms, 36 k-points, bands at 2 k-points): 17 s on 16 vCPUs (AMD EPYC).", "r²SCAN+rVV10 single point with independent-particle optics, 2 runs (12 atoms, 112 k-points): 16 s (1 k-point for the optics, 23 empty bands) and 5.7 min (42 empty bands) on 4 vCPUs (AMD EPYC).", "Together these used 28 vCPU-minutes."]}}